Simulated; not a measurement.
{"material": "amorphous Ga₅₉Sn₄₁ oxide", "nominal_atomic_percent": {"Ga": 21.81, "O": 63.03, "Sn": 15.16}, "how_its_cells_were_made": "The learned potential PET-MAD-S 1.6 cooled 6 melts of about 100 atoms (starting temperature 3300 to 3600 K) at 73 to 78 K/ps, with its pressure corrected to DFT's, to 45% of their starting temperature, and then to 300 K in a few ps. VASP, in r²SCAN+rVV10 without spin, then relaxed each glass's atoms and volume at 0 K. Springs kept the hot anions from pairing. So fast a quench leaves more disorder than a real glass has, and the composition may really crystallise or unmix.", "cell": "Number 3 of 6. One cell's values scatter about the glass's.", "atoms_in_the_cell": {"Ga": 22, "O": 65, "Sn": 16}, "structure": {"method": "A learned potential's quench, last relaxed in r²SCAN+rVV10 by our DFT code.", "cubic_cell_side_angstrom": 10.725, "positions_angstrom": {"Ga": [[9.2, 8.2, 0.5], [3.42, 1.79, 10.02], [0.22, 2.18, 0.13], [4.38, 8.93, 10.29], [7.08, 1.23, 6.6], [3.59, 4.29, 1.94], [6.88, 0.5, 3.26], [6.6, 5.89, 7.08], [9.22, 6.78, 8.18], [2.68, 7.43, 7.1], [10.48, 8.02, 3.28], [6.16, 3.43, 4.85], [4.4, 1.03, 4.99], [10.03, 5.84, 5.66], [9.04, 2.7, 8.35], [6.57, 6.64, 10.21], [10.26, 1.83, 5.99], [6.55, 8.63, 2.1], [4.37, 10.5, 1.8], [10.06, 10.36, 8.89], [8.05, 3.06, 1.85], [5.83, 3.27, 10.71]], "O": [[4.04, 5.38, 3.42], [6.13, 5.28, 5.3], [2.68, 0.28, 5.36], [10.7, 0.54, 1.31], [2.19, 3.64, 2.99], [10.02, 3.22, 1.5], [0.36, 5.6, 1.61], [8.72, 4.29, 9.2], [7.37, 6.78, 8.62], [0.06, 0.18, 7.0], [6.66, 1.6, 4.75], [1.64, 8.7, 6.2], [2.56, 8.38, 0.06], [4.37, 2.91, 1.08], [8.13, 4.97, 1.19], [1.15, 10.1, 9.26], [0.1, 5.91, 7.39], [9.65, 8.66, 7.87], [3.32, 6.32, 5.76], [7.34, 7.83, 0.61], [4.96, 0.53, 3.32], [5.79, 7.55, 6.43], [7.56, 9.54, 3.31], [6.33, 0.05, 1.23], [0.13, 2.98, 7.37], [8.43, 6.0, 6.59], [1.92, 1.6, 0.28], [5.66, 5.09, 10.7], [8.61, 2.39, 6.55], [3.02, 1.37, 8.13], [1.61, 7.5, 3.25], [3.1, 3.73, 9.23], [9.95, 1.48, 9.5], [2.57, 10.22, 2.38], [4.28, 2.92, 4.84], [3.62, 8.98, 7.82], [5.17, 2.17, 9.37], [0.9, 5.04, 4.85], [6.14, 2.95, 6.77], [5.19, 0.41, 6.58], [0.25, 8.57, 1.17], [0.33, 9.72, 3.83], [7.67, 1.17, 8.48], [9.32, 4.99, 4.03], [9.79, 6.84, 10.03], [6.93, 3.91, 3.13], [6.33, 7.04, 3.16], [9.07, 7.35, 2.35], [8.85, 9.84, 10.29], [4.21, 8.68, 4.38], [2.37, 6.24, 8.5], [5.89, 9.73, 9.28], [4.9, 7.31, 9.63], [7.49, 9.96, 6.56], [2.68, 3.78, 6.7], [5.11, 5.02, 7.97], [4.82, 8.69, 1.45], [9.86, 7.68, 5.04], [8.36, 1.43, 2.61], [9.25, 0.36, 4.98], [7.38, 2.38, 0.27], [0.63, 3.98, 10.01], [3.04, 5.63, 0.73], [3.73, 10.7, 10.72], [0.07, 2.31, 4.19]], "Sn": [[3.94, 5.57, 9.58], [1.6, 10.21, 0.56], [7.83, 5.8, 3.0], [2.33, 9.28, 4.22], [4.38, 3.06, 7.64], [2.13, 10.46, 7.36], [10.1, 0.67, 3.19], [7.18, 0.36, 10.2], [9.78, 4.96, 0.03], [5.67, 9.33, 7.31], [1.3, 4.4, 8.11], [4.95, 6.86, 4.64], [1.73, 7.06, 1.28], [9.39, 9.39, 6.03], [0.25, 4.13, 3.14], [2.87, 4.48, 4.85]]}}, "density": {"method": "The volume that VASP's r²SCAN+rVV10 gave after the learned potential's quench.", "known_error": "It was 4% from the measured density (root mean square) in 45 oxide glasses and dense films.", "g_per_cm3": 6.02}, "thermal_conductivity": {"method": "Calculated by the harmonic theory of Allen and Feldman, in r²SCAN+rVV10 without spin, by our plane-wave PAW DFT code. That relaxed the cell's atoms again at its volume, to 0.003 eV/Å, and found its force constants by perturbation theory, at 500 eV and Γ. They were interpolated to 4×4×4 wavevectors, with the long-ranged forces of the Born charges. A mode's diffusivity sums its couplings to the others by the heat flux, and we gave that sum's delta function a Gaussian's standard deviation of 1.1 meV, which is four spacings of the lower half of the modes. The modes have Bose–Einstein statistics, and the structure is frozen at every temperature. Anharmonicity, the long free paths of sound waves, any electrons' heat and a film's interfaces are left out.", "known_error": "It usually reads low, and it failed its check on films. For about 55 bulk oxide glasses at room temperature, it gave a median 0.8 of the measured value, and 0.65 to 1.1 for eight in ten. About a quarter of those were measured as diffusivities, which we multiplied by our own heat capacities. For 19 oxide and nitride films the median was 0.8 too, but that range was 0.5 to 1.6, and it predicted the changes between one laboratory's films no better than assuming none. In–Zn and In–Ga–Zn oxides read 0.45 to 0.75, and no oxide of Hf or Zr could be checked. Other temperatures are nearly unchecked, and the cold values can be much lower still, as Si₃N₄'s was at 100 K.", "at_300_k_w_per_m_k": 0.905, "along_x_y_and_z_at_300_k_w_per_m_k": [0.898, 0.878, 0.938], "by_temperature_w_per_m_k": {"100 K": 0.474, "150 K": 0.644, "200 K": 0.763, "250 K": 0.846, "300 K": 0.905, "400 K": 0.978, "500 K": 1.02, "600 K": 1.04}}, "dielectric_response": {"method": "Perturbation theory in r²SCAN+rVV10 by our DFT code, on a shifted 2×2×2 mesh, with the ions' part from the harmonic modes at Γ. One soft mode can dominate that part in a cell.", "known_error": "These weren't themselves checked against measurements. In 356 oxide cells both constants were a median 2% above those of a method in VASP, whose static constant erred by about 25% against measured oxides. That one was 1.6 to 1.8 times too high for five of nine films with much La or Zr, and only 0.4 to 0.6 of the four highest measured constants, those of Nb₂O₅, SrTa₂O₆, LaLuO₃ and a bismuth borate.", "electronic_dielectric_constant": 4.01, "static_dielectric_constant": 13.0, "mean_born_charges_e": {"Ga": 3.08, "O": -2.04, "Sn": 4.07}}, "run_times": ["r²SCAN+rVV10 relaxation, perturbation theory with a field and Allen–Feldman sums in our DFT code (103 atoms): 831 s on 16 vCPUs (AMD EPYC)."]}